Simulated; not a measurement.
{"formula": "CoSbTe", "space_group": "P2/m", "property": "electric field gradients and quadrupole couplings", "method": {"name": "r²SCAN", "program": "dft", "known_error": "In our tests on 74 crystals, none a known magnet or with a U, 83 quadrupole couplings lay typically 10% from the measured ones, but small ones can be far off, and in four salts with nearly degenerate d orbitals Fe's Mössbauer splittings were mostly 1.6 to 3 times too large."}, "notes": ["The gradients are for atoms at rest. Vzz is the tensor's principal value of largest size. A coupling is the size of eQVzz/h, for the isotope's tabulated quadrupole moment Q (Stone, IAEA, INDC(NDS)-0833, 2021). A site's number counts its element's sites in the structure's order.", "Spin–orbit coupling is left out, which can move the gradients at and beside Sb and Te. In our tests it moved some heavy elements' by next to nothing, and Bi's in Bi₂Se₃ by over half.", "The gradients are those of the magnetic state, whose order, uneven filling of the orbitals or slight distortion can give a site a gradient or an asymmetry that the structure's symmetry forbids. Where it makes a site's atoms differ, the largest is given. An NQR line leaves out the hyperfine field of that order, which would split it.", "The remaining notes are on the crystal's structure and ground state.", "r²SCAN can give a metal moments that are too large, or that the real one lacks, and can choose the wrong order."], "caution": "Some of these results are doubtful; see the notes after them.", "structure": {"cell": {"a": 5.298, "b": 3.809, "c": 6.235, "beta": 90.94}, "sites": [["Co", "1a", 0, 0, 0], ["Co", "1h", 0.5, 0.5, 0.5], ["Sb", "2m", 0.2175, 0, 0.6359], ["Te", "2n", 0.2785, 0.5, 0.143]], "relaxed_in": "r²SCAN", "starting_structure": "a calculated one from the Materials Project"}, "values": {"sites": {"Co1": {"Vzz_1e21_V_per_m2": -1.69, "asymmetry": 0.79, "isotope": "59Co", "quadrupole_coupling_size_MHz": 17.2, "highest_NQR_line_MHz": 3.44}, "Co2": {"Vzz_1e21_V_per_m2": 2.87, "asymmetry": 0.36, "isotope": "59Co", "quadrupole_coupling_size_MHz": 29.1, "highest_NQR_line_MHz": 6.15}, "Sb": {"Vzz_1e21_V_per_m2": -8.44, "asymmetry": 0.98, "isotope": "121Sb", "quadrupole_coupling_size_MHz": 111, "highest_NQR_line_MHz": 29.4}, "Te": {"Vzz_1e21_V_per_m2": 27.6, "asymmetry": 0.19}}}, "ground_state": {"method": "r²SCAN", "program": "dft", "energy_above_hull_meV_per_atom": 42, "magnetic_order": "ferromagnetic"}, "notes_on_the_results": {"notes": ["By Löwdin's projections, Sb's p orbital along the axis of Vzz holds 1.19 electrons, and the two across it 1.10 each on average. These counts move charge from anions to cations, so they compare only between sites with like neighbours, and to about 0.03 electron. In our tests an imbalance of under 0.2 electron followed the gradient poorly.", "At Co1, Co2 and Te, a coarser mesh of k-points may change the gradient by up to a quarter, or by 0.04 × 10²¹ V/m² where it is small.", "Where the asymmetry is near 1, Vzz's sign and axis say little.", "The remaining notes are on the crystal's structure and ground state.", "The crystal lies 42 meV per atom above another structure of this formula, one built by analogy with a form of FeSbTe, in space group P2_1/c."]}, "run_times": {"this_property": ["r²SCAN single point with electric field gradients, 2 runs (6 atoms, spin-polarised): 70 s (1,440 k-points) and 2.3 min (2,970 k-points) on 16 vCPUs (AMD EPYC).", "r²SCAN single point (6 atoms, 672 k-points, spin-polarised): 43 s on 16 vCPUs (AMD EPYC).", "Together these used 67 vCPU-minutes."]}}